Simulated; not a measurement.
{"formula": "Zr3Ir", "space_group": "I-42m", "property": "electron–phonon coupling and superconductivity", "method": {"name": "An attempt at harmonic phonons and their coupling to the electrons by linear response in r²SCAN, without spin–orbit coupling, and then at the isotropic Eliashberg equations, with an assumed μ* of 0.13, the conventional value (arXiv:cond-mat/9604124), which we take at the phonons' root mean square energy", "program": "dft", "known_error": "In our tests on 39 superconductors it gave 0.3 to 5.5 times the measured transition temperature, and typically 1.3 times, on 20 its λ was typically 1.5 times the value inferred from experiment, and a few metals that hardly superconduct, or don't, got transitions of up to 12 K."}, "notes": ["Spin–orbit coupling is left out, which may matter with Ir."], "caution": "Some of these results are doubtful; see the notes after them.", "structure": {"cell": {"a": 10.765, "c": 5.739}, "sites": [["Zr", "8f", 0.354, 0, 0], ["Zr", "8i", 0.096, 0.096, 0.2388], ["Zr", "8i", 0.2053, 0.2053, 0.7446], ["Ir", "8g", 0.2922, 0, 0.5]], "relaxed_in": "r²SCAN", "starting_structure": "a measured one from the Crystallography Open Database"}, "values": {"electron_phonon_coupling_lambda": null, "superconducting_temperature_K": null}, "measured": ["The measured electron–phonon coupling is 0.56, by McMillan's formula, from the critical and Debye temperatures, on a polycrystal (Sajilesh et al., arXiv:1909.02216, 2019).", "The measured superconducting critical temperature is 2.31 K, from the heat capacity, on a polycrystal (Sajilesh et al., arXiv:1909.02216, 2019).", "The measured Sommerfeld coefficient is 17.9 mJ/K² per mole of formula units, from the heat capacity, on a polycrystal (Shang et al., arXiv:1901.01414, 2019).", "The coupling isn't measured directly. It is fitted to a tunnelling spectrum, or worked out from the critical temperature with an assumed Coulomb repulsion.", "A measured coefficient includes the enhancement of the electrons' mass by phonons and by spin fluctuations."], "ground_state": {"method": "r²SCAN", "program": "dft", "energy_above_hull_meV_per_atom": 1, "magnetic_order": "ferromagnetic"}, "notes_on_the_results": {"notes": ["No value is given. The ground state has moments, which a run in PBEsol didn't keep, and this calculation is of the crystal without them.", "Its Fermi surface has features that are too fine for the mesh. There were 2 runs, in which the phonons' mesh, the k-points and the Fermi surface's mesh stood for supercells of the following widths. At 11, 34 and 80 Å, the Fermi surface wasn't well resolved, and λ was 0.81. At 11, 34 and 115 Å, the same happened. No larger mesh was tried, by our limits on a calculation's memory and time. The run's numbers follow all the same. They may be far off.", "The DFT code relaxed the crystal again in r²SCAN, where its volume is 0.2% smaller. Linear response gave its harmonic phonons and their coupling to the electrons, on a mesh that stands for a supercell 11 Å wide. The electrons' smearing of 0.4 eV, with which the phonons were calculated, can hide a weak charge-density wave. For the sums over the Fermi surface, the phonons and their coupling were interpolated onto a much denser mesh.", "Coupling: λ = 0.81, with 1.00 states per eV per atom at r²SCAN's Fermi level. The phonons that couple have a logarithmic mean of 11.4 meV and a root mean square of 13.8 meV, so λ⟨ω²⟩ = 154 meV². That product goes inversely as the mass of the atoms that move, so it weighs light atoms most, and compares the strength of scattering only between crystals of like masses. The highest phonon is 26.4 meV.", "Phonons under 12.1 meV give half of λ. By wavevector, the 47% of the zone that couples most strongly gives half. The three lowest of the 48 branches give 16%. By the atoms that move, Zr gives 0.54 and Ir gives 0.27.", "Transition: the isotropic Eliashberg equations give 4.9 K with an assumed repulsion of μ* = 0.13 at the phonons' root mean square energy, 6.3 K with 0.10 and 3.7 K with 0.16. McMillan's formula gives 5.2 K, and Allen and Dynes's 5.4 K.", "The anisotropic equations, which let the gap vary over the Fermi surface as it can in a clean crystal, and follow the density of states away from the Fermi level, give 5.1 K. At a quarter of that temperature, the middle 90% of the states at the Fermi level have gaps of 0.67 to 0.91 meV, a spread of 30% of their mean.", "The coupling makes the electrons 1 + λ = 1.81 times as heavy, and with that their heat capacity over the temperature is γ = 17.02 mJ/(mol K²) per formula unit. The bands alone give a plasma energy of E = 2.0 eV and a Fermi speed of v = 0.18 × 10⁶ m/s, in the mean over directions. Without defects, the London penetration depth is then ħc√(1 + λ)/E = 135 nm. Mitrović's fit gives a superconducting gap of Δ = 0.783 meV for the isotropic transition, and so a coherence length of ħv/(πΔ(1 + λ)) = 25.9 nm.", "With an eighth of the points on the mesh for the Fermi surface, λ comes out within 1%, and the transition within 0.1 K. The density of states on the mesh for the Fermi surface is 10% below the converged one, so λ is probably about as much too low. The figure that is given for the states at the Fermi level is the converged one, and not the mesh's. These numbers are from the run at 11, 34 and 115 Å.", "The remaining notes are on the crystal's structure and ground state.", "Learned potentials relaxed some other structures of this formula and put them higher, and DFT didn't calculate them, so one may still be lower.", "DFT often gives a metal weak moments that the real one lacks, so this one's may not be real."]}, "run_times": {"this_property": ["r²SCAN single point, 2 runs (16 atoms): 11 s (32 k-points) and 46 s (320 k-points) on 4 vCPUs (Intel Xeon 6975P-C).", "r²SCAN relaxation (16 atoms, 160 k-points, 6 steps): 46 s on 4 vCPUs (Intel Xeon 6975P-C).", "r²SCAN DFPT electron–phonon coupling with its ground state, Boltzmann resistivity and Eliashberg equations, 2 runs (16 atoms, 6×6×6 k-mesh, 2×2×2 q-mesh): 50 min (14×14×14 fine k- and q-mesh) and 58 min (20×20×20 fine k- and q-mesh) on 60 vCPUs.", "Together these used 108 vCPU-hours."]}}